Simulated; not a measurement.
{"material": "amorphous Sb₃₉Ge₂₁Se₄₀", "family": "infrared chalcogenide glasses", "design": {"base": "Se", "second": "Sb", "second_percent": 39, "third": "Ge", "third_percent": 21, "fourth": null, "fourth_percent": 0}, "nominal_atomic_percent": {"Ge": 21.0, "Sb": 39.0, "Se": 40.0}, "method": "One cell of this glass, which learned potentials quenched from the melt and DFT then relaxed. One cell's values scatter about the glass's. The melts were cooled under a load, which was chosen to bring six trial glasses near their measured densities. So fast a quench leaves more disorder than a real glass has, and the composition may really crystallise or unmix. VASP then calculated the cells in r²SCAN+rVV10 at one k-point, without spin. A cell counts as relaxed if no force is over 0.15 eV/Å. A learned potential proposes how the ions follow a strain or a field, and directions in which it slides are pinned. That can leave one cell's modulus a fifth too high. The moduli are Voigt's averages, an upper bound. Neighbours are counted within 0.4 Å of the sum of their covalent radii but not across four-membered rings, and their means are over the atoms. The mean bond length averages each kind of bond's median. The formation energy is from the elements' crystals and molecules, whose runs had their own cutoff and k-meshes, with no correction. The electrons' responses are plain r²SCAN's. The spectrum is of independent electrons on a finer mesh, with the empty bands raised by HSE06's shift. Tauc's line is fitted where α is 100,000 to 400,000 per cm. The index is at 1550 nm, from that spectrum alone. The index leaves out the defects' absorption, below the Tauc gap or under 0.25 eV in r²SCAN. A nearly gapless cell's index can be a fifth from the others'.", "check_against_measurements": {"summary": "Against measurements on chalcogenide films and glasses, this method's mean error, and its root-mean-square error in a change, were: density 3% low and 4% (32 cases, and 1 with no value); Young's modulus 14% low and 20% (32 cases); index 7% high and 11% (18 cases); dielectric constant κ 4% high and 24% (8 cases, and 2 with no value); Tauc gap 22% low and 29% (27 cases). Over amorphous materials of all sorts, they were 1% high and 2% for 50 bond lengths, and 1% high and 13% for 53 coordination numbers. Between like materials the Tauc gap did no better than predicting no change. There were too few cases to judge dielectric constant κ. No formation energy or thermal conductivity was compared.", "properties": {"density": {"bar": "met", "least_change_taken_as_resolved": "10%"}, "Young's modulus": {"bar": "missed, with an error in a change of 20%, against a bar of 13% and 44% for predicting no change", "least_change_taken_as_resolved": "22%"}, "refractive index": {"bar": "missed, with an error in a change of 11%, against a bar of 3.5% and 22% for predicting no change", "least_change_taken_as_resolved": "13%"}, "mean bond length": {"bar": "missed, with an error in a change of 2.7% among films, against a bar of 2% and 22% for predicting no change", "least_change_taken_as_resolved": "4%"}, "mean coordination number": {"bar": "missed, with an error in a change of 13% (15% among films), against a bar of 10% and 69% for predicting no change", "least_change_taken_as_resolved": "17%"}}, "failed": {"Tauc gap, between like materials": "an error in a change of 29%, against a bar of 9% and 24% for predicting no change"}}, "atoms_in_the_cell": {"Ge": 21, "Sb": 40, "Se": 41}, "density_g_per_cm3": 5.4, "youngs_modulus_gpa": 31.349, "mean_coordination": 2.941, "mean_bond_length_angstrom": 2.658, "formation_energy_ev_per_atom": -0.068, "bulk_modulus_gpa": 24.751, "shear_modulus_gpa": 12.161, "failures": [], "structure_from_the_learned_potential": {"cubic_cell_side_angstrom": 14.358, "positions_angstrom": {"Ge": [[6.482, 6.817, 13.864], [2.239, 10.129, 14.187], [7.02, 1.427, 12.008], [0.926, 8.824, 1.635], [2.405, 1.075, 9.421], [0.785, 10.558, 7.204], [10.07, 9.0, 13.402], [3.268, 13.04, 12.578], [10.334, 1.583, 10.385], [12.452, 12.757, 5.314], [4.477, 0.617, 6.59], [12.004, 14.354, 1.716], [10.091, 9.693, 11.054], [13.702, 3.086, 7.886], [4.244, 12.582, 1.58], [9.527, 5.959, 1.267], [5.564, 12.172, 12.893], [3.841, 11.038, 9.95], [9.73, 10.892, 7.189], [0.302, 7.332, 5.232], [12.306, 8.576, 14.256]], "Sb": [[6.97, 12.74, 10.717], [5.857, 6.113, 6.606], [8.615, 0.728, 5.756], [12.766, 13.768, 7.798], [6.601, 13.358, 6.962], [6.558, 12.488, 4.214], [12.835, 9.84, 2.174], [9.879, 11.998, 4.791], [9.5, 2.523, 2.876], [14.088, 0.446, 13.463], [10.464, 7.57, 5.262], [4.34, 8.114, 3.797], [4.049, 4.741, 10.778], [9.194, 12.879, 12.548], [5.914, 5.405, 3.622], [11.436, 11.978, 11.007], [10.085, 13.082, 8.694], [12.718, 5.975, 0.267], [7.24, 9.847, 7.392], [2.349, 5.671, 13.13], [1.093, 2.29, 6.056], [6.475, 9.719, 13.429], [2.915, 8.456, 10.344], [2.018, 13.91, 7.13], [3.117, 4.19, 6.879], [8.056, 4.347, 10.131], [10.995, 7.666, 9.62], [0.461, 2.825, 10.322], [11.18, 4.652, 6.188], [7.046, 1.111, 3.315], [5.178, 2.629, 4.908], [3.826, 2.645, 0.519], [6.788, 9.655, 4.529], [11.77, 9.197, 7.268], [8.757, 10.879, 0.436], [7.476, 9.866, 10.655], [13.744, 7.651, 10.682], [7.587, 3.292, 6.632], [9.379, 9.52, 3.348], [0.671, 3.646, 3.51]], "Se": [[4.392, 2.21, 8.481], [3.505, 8.386, 12.943], [5.107, 7.007, 10.022], [8.766, 3.707, 0.704], [8.116, 7.368, 7.321], [6.178, 13.481, 0.476], [12.406, 7.536, 3.342], [13.038, 0.831, 11.11], [11.604, 2.095, 7.392], [4.162, 8.025, 6.397], [10.477, 4.01, 10.884], [1.919, 5.093, 9.123], [0.941, 8.271, 7.598], [3.022, 2.139, 2.935], [9.687, 14.238, 1.887], [3.998, 12.933, 3.891], [2.11, 5.577, 4.591], [1.82, 11.856, 11.172], [4.2, 5.27, 0.652], [0.72, 6.405, 1.328], [7.712, 1.799, 9.586], [13.798, 9.428, 12.607], [3.788, 0.698, 11.405], [6.763, 3.938, 12.382], [13.17, 0.112, 3.802], [1.801, 9.049, 3.901], [13.729, 11.448, 8.863], [9.078, 6.787, 13.21], [13.29, 5.427, 7.557], [4.336, 10.217, 1.346], [12.314, 4.284, 3.95], [14.327, 11.23, 5.036], [3.09, 11.348, 7.572], [7.268, 7.156, 1.882], [13.474, 5.503, 12.15], [9.503, 1.092, 12.803], [12.796, 2.016, 0.739], [1.564, 3.125, 13.723], [12.673, 12.758, 0.067], [2.412, 13.584, 0.419], [8.36, 4.673, 4.486]]}}, "structure_relaxed_by_dft": {"cubic_cell_side_angstrom": 14.361, "positions_angstrom": {"Ge": [[6.515, 6.549, 13.879], [2.123, 10.254, 14.206], [6.998, 1.44, 12.099], [0.968, 8.789, 1.635], [2.41, 1.096, 9.444], [0.828, 10.538, 7.151], [10.034, 8.925, 13.345], [3.302, 13.137, 12.607], [10.372, 1.502, 10.385], [12.461, 12.666, 5.235], [4.486, 0.649, 6.608], [12.14, 14.254, 1.689], [9.929, 9.626, 10.984], [13.676, 3.115, 7.913], [4.181, 12.835, 1.628], [9.674, 5.768, 1.246], [5.564, 12.171, 13.036], [3.731, 11.111, 9.942], [9.767, 10.888, 7.175], [0.241, 7.414, 5.221], [12.301, 8.617, 14.191]], "Sb": [[6.879, 12.642, 10.739], [5.929, 6.018, 6.767], [8.58, 0.664, 5.869], [12.81, 13.734, 7.715], [6.571, 13.311, 7.056], [6.454, 12.549, 4.241], [12.881, 9.831, 2.135], [9.84, 11.971, 4.724], [9.657, 2.302, 2.854], [14.089, 0.386, 13.318], [10.432, 7.564, 5.221], [4.547, 8.061, 3.74], [3.92, 4.844, 10.821], [9.159, 12.786, 12.504], [6.01, 5.448, 3.802], [11.384, 11.874, 10.956], [10.091, 13.114, 8.677], [12.727, 5.991, 0.158], [7.26, 9.866, 7.411], [2.318, 5.835, 13.176], [1.04, 2.29, 6.039], [6.329, 9.632, 13.566], [2.748, 8.539, 10.302], [1.992, 13.968, 7.135], [3.02, 4.226, 6.764], [8.177, 4.391, 10.277], [10.878, 7.566, 9.568], [0.458, 2.849, 10.335], [11.137, 4.707, 6.217], [7.078, 1.129, 3.414], [5.074, 2.712, 4.897], [4.04, 2.866, 0.452], [6.824, 9.692, 4.546], [11.758, 9.13, 7.272], [8.71, 10.829, 0.405], [7.255, 9.771, 10.704], [13.655, 7.717, 10.572], [7.672, 3.292, 6.717], [9.356, 9.488, 3.258], [0.505, 3.645, 3.5]], "Se": [[4.288, 2.342, 8.444], [3.469, 8.592, 12.901], [4.925, 7.09, 9.93], [8.833, 3.509, 0.718], [8.139, 7.348, 7.368], [6.241, 13.549, 0.597], [12.383, 7.554, 3.323], [12.872, 0.69, 11.057], [11.552, 2.151, 7.44], [4.21, 7.899, 6.306], [10.571, 3.883, 11.029], [1.74, 5.077, 9.333], [1.097, 8.269, 7.602], [3.207, 2.384, 2.863], [9.825, 14.047, 1.889], [3.87, 13.119, 3.949], [1.949, 5.6, 4.52], [1.744, 12.03, 11.208], [4.262, 5.513, 0.682], [0.62, 6.346, 1.421], [7.627, 1.89, 9.667], [13.771, 9.468, 12.494], [3.964, 0.658, 11.274], [6.754, 3.957, 12.509], [13.242, 0.092, 3.806], [1.844, 8.977, 3.905], [13.795, 11.462, 8.834], [9.287, 6.632, 13.184], [13.281, 5.466, 7.568], [4.172, 10.473, 1.384], [12.314, 4.319, 3.93], [14.26, 11.025, 4.955], [3.108, 11.406, 7.525], [7.426, 6.903, 1.84], [13.671, 5.571, 12.096], [9.492, 0.967, 12.831], [12.835, 1.929, 0.665], [1.749, 3.218, 13.633], [12.887, 12.658, 0.068], [2.46, 13.926, 0.392], [8.508, 4.499, 4.506]]}}, "run_times": ["melt and quench on a learned NEP in LAMMPS, and an anneal on PET-MAD-S 1.6, 6 runs (98 to 102 atoms): 1,108 to 1,361 s each on 4 vCPUs (AMD EPYC).", "r²SCAN+rVV10 relaxation in VASP, 6 runs (98 to 102 atoms): 443 to 3,405 s each on 16 vCPUs (AMD EPYC, Intel Xeon).", "r²SCAN response to a field in VASP, 4 runs (98 to 102 atoms): 1,891 to 5,380 s each on 16 vCPUs (AMD EPYC).", "r²SCAN+rVV10 force constants in VASP, 4 runs (98 to 102 atoms): 525 to 685 s each on 16 vCPUs (AMD EPYC, Intel Xeon).", "r²SCAN+rVV10 elastic constants in VASP, 6 runs (98 to 102 atoms): 970 to 2,242 s each on 16 vCPUs (AMD EPYC, Intel Xeon).", "HSE06 levels in VASP, 4 runs (98 to 102 atoms): 185 to 273 s each on 16 vCPUs (AMD EPYC, Intel Xeon).", "r²SCAN optical spectrum in VASP, 4 runs (98 to 102 atoms): 380 to 731 s each on 16 vCPUs (AMD EPYC, Intel Xeon)."]}